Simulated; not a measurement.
{"formula": "CuHgPO4", "space_group": "C2/m", "property": "electric field gradients and quadrupole couplings", "method": {"name": "r²SCAN", "program": "dft", "known_error": "These runs use the DFT code's usual PAW data, as the ground state did."}, "notes": ["The gradients are for atoms at rest. Vzz is the tensor's principal value of largest size. A coupling is the size of eQVzz/h, for the isotope's tabulated quadrupole moment Q (Stone, IAEA, INDC(NDS)-0833, 2021). A site's number counts its element's sites in the structure's order.", "Spin–orbit coupling is left out, which can move the gradients at and beside Hg. In our tests it moved some heavy elements' by next to nothing, and Bi's in Bi₂Se₃ by over half.", "We haven't compared a gradient at Hg with measurement, so the known error doesn't cover it.", "The gradients are those of the magnetic state, whose order, uneven filling of the orbitals or slight distortion can give a site a gradient or an asymmetry that the structure's symmetry forbids. Where it makes a site's atoms differ, the largest is given. An NQR line leaves out the hyperfine field of that order, which would split it.", "The remaining notes are on the crystal's structure and ground state.", "r²SCAN binds monovalent Cu in oxides too weakly against divalent Cu and the metal, by about 0.1 eV for each Cu atom in our test against measurement. So it makes Cu₂O unstable against CuO and Cu, though the real one is stable.", "r²SCAN can choose the wrong magnetic order, or give one to a crystal that really has none."], "caution": "Some of these results are doubtful; see the notes after them.", "values": {"sites": {"Cu": {"Vzz_1e21_V_per_m2": -8.7, "asymmetry": 0.07, "isotope": "63Cu", "quadrupole_coupling_size_MHz": 46.3, "highest_NQR_line_MHz": 23.2}, "Hg": {"Vzz_1e21_V_per_m2": -41.5, "asymmetry": 0.45, "Vzz_axis": "towards a neighbouring Hg", "isotope": "201Hg", "quadrupole_coupling_size_MHz": 388, "highest_NQR_line_MHz": 200}, "P": {"Vzz_1e21_V_per_m2": 1.67, "asymmetry": 0.56}, "O1": {"Vzz_1e21_V_per_m2": 9.97, "asymmetry": 0.36, "isotope": "17O", "quadrupole_coupling_size_MHz": 6.17, "highest_NQR_line_MHz": 1.81}, "O2": {"Vzz_1e21_V_per_m2": 9.78, "asymmetry": 0.61, "isotope": "17O", "quadrupole_coupling_size_MHz": 6.05, "highest_NQR_line_MHz": 1.71}, "O3": {"Vzz_1e21_V_per_m2": 8.8, "asymmetry": 0.94, "isotope": "17O", "quadrupole_coupling_size_MHz": 5.45, "highest_NQR_line_MHz": 1.45}}}, "structure": {"cell": {"a": 8.45, "b": 6.129, "c": 8.205, "beta": 114.79}, "sites": [["Cu", "4i", 0.1502, 0, 0.1711], ["Hg", "4i", 0.4438, 0, 0.6214], ["P", "4i", 0.2323, 0, 0.8429], ["O", "4i", 0.0336, 0, 0.7484], ["O", "4i", 0.2993, 0, 0.0478], ["O", "8j", 0.189, 0.3059, 0.2224]], "relaxed_in": "r²SCAN", "starting_structure": "a calculated one from the Alexandria database"}, "ground_state": {"method": "r²SCAN", "program": "dft", "energy_above_hull_meV_per_atom": 21, "magnetic_order": "antiferromagnetic"}, "notes_on_the_results": {"notes": ["Where the asymmetry is near 1, Vzz's sign and axis say little.", "The remaining notes are on the crystal's structure and ground state.", "Without a U, the gap in r²SCAN of a compound with moments on an open d shell can be several times too narrow."]}, "run_times": {"this_property": ["r²SCAN single point with electric field gradients (28 atoms, 96 k-points, spin-polarised): 66 s on 16 vCPUs (Intel Xeon)."]}}